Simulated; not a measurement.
{"series": "Knocking Hf, kicked with any ligands of its own, off a rearranged form of amorphous HfO₂ with F, along the normal, after a modification (added HF)", "what_changes": "the coverage, and with it the site", "about": "These values are gathered from the members' own records, and the series may have further members that aren't given here. A pair of members is compared in the methods that have both. The methods disagree on it if two put it in opposite orders, each by more than any stated margin, and it's otherwise too close to tell if one is within that margin. Signs are counted likewise. A percentage is null where the mean size is within the margin. Agreement between methods doesn't show that they're right.", "quantities": [{"quantity": "the least kick that takes it off, in eV", "methods_and_checks": ["Molecular dynamics in r²SCAN in VASP, on few k-points, with each threshold found to within 3%. Where surfaces are compared, each has one site, chosen for its few bonds to the host, and beside a foreign atom if any is. It needn't be the easiest site. A group's atoms all get the same velocity, and the threshold for a recoil of just one of them could be quite different. A sample was searched again in other functionals. Three thresholds in r²SCAN were checked against electron-beam damage. A threshold's largest part is the energy to free an atom, which was checked by 24 elements' cohesive energies, without zero-point or spin–orbit terms. In r²SCAN those are a mean of 0.36 eV (6%) off, and the differences between elements 0.51 eV (25%), of which 94% have the right sign. The three thresholds meet the marks that were set beforehand, and those differences miss theirs, of 20%. Neither check has a surface of this sort, so it's unchecked."], "members": [{"member": "none: HfF from atom 63, with 5 bonds to F and O", "note": "HfF₃O leaves.", "r²SCAN": 16.6}, {"member": "1 in the cell, or 0.8 per nm²: HfF from atom 63, with 7 bonds to F and O", "note": "HfF₄ leaves. Its own record lists doubts.", "r²SCAN": 15.9}, {"member": "2 in the cell, or 1.7 per nm²: HfF from atom 63, with 5 bonds to F and O", "note": "HfF₄ leaves. Its own record lists doubts.", "r²SCAN": 11.7}, {"member": "4 in the cell, or 3.3 per nm²: HfF₂(OH₂) from atom 63, with 4 bonds to F", "note": "HfF₃(OH₂) leaves. Its own record lists doubts."}, {"member": "6 in the cell, or 5.0 per nm²: HfF(OH₂) from atom 63, with 5 bonds to F", "note": "HfF₄(OH₂) leaves. Its own record lists doubts.", "r²SCAN": 5.01}, {"member": "8 in the cell, or 6.7 per nm²: HfF₂ from atom 63, with 5 bonds to F", "note": "HfF₄ leaves. Its own record lists doubts.", "r²SCAN": 6.01}]}, {"quantity": "the frozen removal energy, in eV", "methods_and_checks": ["In VASP, on few k-points. The energy to take the kicked atoms far away with every atom frozen, theirs and the slab's, as single points on the r²SCAN structure. The slab and the free atoms are each neutral, and each the lowest that a few starting spins led to. The other methods start from r²SCAN's electronic states, and only rVV10 has long-range dispersion. Nothing relaxes, so it's more than a desorption energy. It can't be measured."], "members": [{"member": "none: HfF from atom 63, with 5 bonds to F and O", "r²SCAN": 20.04, "r²SCAN+rVV10": 20.31, "PBEsol": 19.75, "RPBE": 17.78, "HSE06": 20.33}, {"member": "1 in the cell, or 0.8 per nm²: HfF from atom 63, with 7 bonds to F and O", "note": "Its own record lists doubts.", "r²SCAN": 20.8}, {"member": "2 in the cell, or 1.7 per nm²: HfF from atom 63, with 5 bonds to F and O", "note": "Its own record lists doubts.", "r²SCAN": 20.3, "r²SCAN+rVV10": 20.59, "PBEsol": 19.67, "RPBE": 17.7, "HSE06": 20.8}, {"member": "4 in the cell, or 3.3 per nm²: HfF₂(OH₂) from atom 63, with 4 bonds to F", "note": "Its own record lists doubts.", "r²SCAN": 15.74, "r²SCAN+rVV10": 16.11, "PBEsol": 14.94, "RPBE": 13.27, "HSE06": 16.1}, {"member": "6 in the cell, or 5.0 per nm²: HfF(OH₂) from atom 63, with 5 bonds to F", "note": "Its own record lists doubts.", "r²SCAN": 22.67, "r²SCAN+rVV10": 23.0, "PBEsol": 21.95, "RPBE": 19.91, "HSE06": 23.17}, {"member": "8 in the cell, or 6.7 per nm²: HfF₂ from atom 63, with 5 bonds to F", "note": "Its own record lists doubts.", "r²SCAN": 16.51, "r²SCAN+rVV10": 16.84, "PBEsol": 15.69, "RPBE": 13.89, "HSE06": 17.02}], "agreement": {"margin": 0.1, "all methods": {"on_each_member's_sign": {"agree": 5, "disagree": 0}, "on_each_pair's_order": {"agree": 9, "disagree": 0, "too_close_to_tell": 1}}, "r²SCAN+rVV10 against r²SCAN": {"on_each_member's_sign": {"agree": 5, "disagree": 0}, "on_each_pair's_order": {"agree": 10, "disagree": 0}, "mean_difference": 0.318, "mean_absolute_difference_as_percent_of_the_mean_size": 1.7, "mean_absolute_difference_in_changes_between_members_as_percent_of_their_mean_size": 1.4}, "PBEsol against r²SCAN": {"on_each_member's_sign": {"agree": 5, "disagree": 0}, "on_each_pair's_order": {"agree": 9, "disagree": 0, "too_close_to_tell": 1}, "mean_difference": -0.652, "mean_absolute_difference_as_percent_of_the_mean_size": 3.4, "mean_absolute_difference_in_changes_between_members_as_percent_of_their_mean_size": 7.0}, "RPBE against r²SCAN": {"on_each_member's_sign": {"agree": 5, "disagree": 0}, "on_each_pair's_order": {"agree": 9, "disagree": 0, "too_close_to_tell": 1}, "mean_difference": -2.54, "mean_absolute_difference_as_percent_of_the_mean_size": 13.3, "mean_absolute_difference_in_changes_between_members_as_percent_of_their_mean_size": 6.5}, "HSE06 against r²SCAN": {"on_each_member's_sign": {"agree": 5, "disagree": 0}, "on_each_pair's_order": {"agree": 10, "disagree": 0}, "mean_difference": 0.432, "mean_absolute_difference_as_percent_of_the_mean_size": 2.3, "mean_absolute_difference_in_changes_between_members_as_percent_of_their_mean_size": 3.3}}}]}